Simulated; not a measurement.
{"formula": "Li2HfO3", "space_group": "C2/c", "property": "elastic stiffness", "method": {"name": "r²SCAN, from the stresses under strains of about 1% with the atoms relaxed, at 0 K", "program": "dft", "known_error": "In our tests of r²SCAN on semiconductors and insulators without moments, the bulk modulus was typically 6% from the measured one (167 crystals), and the shear modulus 4%, mostly too high (57)."}, "notes": ["The constants are the independent ones, in Voigt's notation, with x along a and y in the plane of a and b.", "The first three moduli are a polycrystal's, as Hill's means of Reuss's and Voigt's bounds, and they give the sound speeds and the Debye temperature. The hydrostatic bulk modulus is a single crystal's, in the limit of zero pressure. The minimum conductivity is Cahill's estimate of what vibrations alone would carry in the same solid fully disordered, at high temperature, and isn't the crystal's.", "An elastically stable crystal can still have unstable vibrations.", "The values leave out spin–orbit coupling.", "The remaining notes are on the crystal's structure and ground state.", "The gap in r²SCAN is typically 20 to 30% too narrow, by our tests."], "structure": {"cell": {"a": 5.363, "b": 8.967, "c": 5.359, "beta": 112.29}, "sites": [["Li", "4e", 0, 0.2407, 0.25], ["Li", "4e", 0, 0.9249, 0.25], ["Hf", "4e", 0, 0.5913, 0.25], ["O", "4c", 0.25, 0.25, 0], ["O", "8f", 0.2298, 0.4243, 0.5135]], "relaxed_in": "r²SCAN", "starting_structure": "a calculated one from the Materials Cloud three-dimensional crystals database, as copied in the data set Massive Atomic Diversity"}, "values": {"bulk_modulus_GPa": 115, "shear_modulus_GPa": 69.3, "young_modulus_GPa": 173, "poisson_ratio": 0.25, "elastically_stable": true, "elastic_constants_GPa": {"C11": 155, "C12": 62.3, "C13": 52.8, "C22": 278, "C23": 90.4, "C33": 331, "C44": 68.5, "C55": 66.4, "C66": 67.7, "C15": 48.4, "C25": -6.4, "C35": 17.7, "C46": -23.0}, "density_g_per_cm3": 6.7, "hydrostatic_bulk_modulus_GPa": 98.7, "bulk_modulus_bounds_GPa": [98.7, 131], "shear_modulus_bounds_GPa": [60.9, 77.8], "universal_anisotropy_index": 1.7, "bulk_over_shear_modulus": 1.65, "young_moduli_along_x_y_z_GPa": [103, 225, 293], "linear_compressibilities_along_x_y_z_per_TPa": [6.99, 1.31, 1.84], "longitudinal_sound_speed_km_per_s": 5.56, "transverse_sound_speed_km_per_s": 3.22, "mean_sound_speed_km_per_s": 3.57, "debye_temperature_K": 495, "minimum_lattice_thermal_conductivity_W_per_m_K": 1.4}, "measured": ["Measured on Li2HfO3 (Cc): density 6.54 g/cm³ (directly measured, not X-ray density)."], "ground_state": {"method": "r²SCAN", "program": "dft", "energy_above_hull_meV_per_atom": 0, "magnetic_order": "none"}, "run_times": {"this_property": ["r²SCAN relaxation in a fixed cell for the elastic constants, 9 runs (12 atoms, 180 k-points): from 13 s (2 steps) to 66 s (5 steps) on 4 vCPUs, summing to 5.3 min."]}}